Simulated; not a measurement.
{"formula": "Co3PtSe8", "space_group": "C2/m", "property": "magnetic ground state among collinear orders", "method": {"name": "r²SCAN+rVV10", "program": "dft", "known_error": "On metals of V to Ni other than oxides and halides in our tests, it told rightly whether a magnet has a net moment or is an antiferromagnet in 82 of 96, made strong magnets' net moments 14% too large on average, and gave moments to 13 of 22 that have no magnetic order. Its competing phases and elements may have used any of our builds. Put on one zero, their energies agreed within 0.13 meV per atom in nine of ten, but about one magnetic run in fifty ended in another state."}, "notes": ["The values leave out spin–orbit coupling."], "values": {"magnetic_order": "none", "kind_of_order_is_decided_in_this_method": true, "net_moment_μB_per_formula_unit": 0.0}, "structure": {"cell": {"a": 10.081, "b": 7.115, "c": 7.927, "beta": 129.09}, "sites": [["Co", "2a", 0, 0, 0], ["Co", "4f", 0.25, 0.25, 0.5], ["Pt", "2b", 0, 0.5, 0], ["Se", "4i", 0.048, 0, 0.3361], ["Se", "4i", 0.4479, 0, 0.6493], ["Se", "8j", 0.2105, 0.2387, 0.1722]], "relaxed_in": "r²SCAN+rVV10", "starting_structure": "a calculated one from the Alexandria database"}, "ground_state": {"method": "r²SCAN+rVV10", "program": "dft", "energy_above_hull_meV_per_atom": 49}, "notes_on_the_results": {"notes": ["No lower state came from starting with parallel or opposed spins."]}}